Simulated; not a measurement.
{"formula": "Zr5FePb3", "space_group": "P6_3/mcm", "property": "relaxed structure and formation energy", "method": {"name": "r²SCAN", "program": "dft", "known_error": "On magnetic metals in our tests, it missed measured formation enthalpies by 0.08 eV per atom and volumes by 2% on average. Its competing phases and elements may have used any of our builds. Put on one zero, their energies agreed within 0.13 meV per atom in nine of ten, but about one magnetic run in fifty ended in another state."}, "notes": ["A learned potential took the relaxation's first steps, and DFT finished it. No distortion of lower symmetry was looked for, except any that an order of spins or orbitals brings, so the crystal may be unstable against one.", "The values with spin–orbit coupling rest on a further run, with no atom moved and the spins started along c. All the others leave it out.", "The hull is built from a list of measured and predicted phases of these elements, in the same method. Most of those were relaxed by a learned potential and then loosely by DFT, which in a few left the potential's cell as it was.", "In our tests the cohesive energies of 22 transition metals missed by 0.4 eV per atom on average, and a compound carries its elements' errors in proportion.", "Without spin–orbit coupling, which lowers free atoms of Tl, Pb, Bi and Po, the cohesive energy is too high.", "The states at the Fermi level are averaged over about 0.1 eV.", "A label such as Zr1 counts that element's sites, in the structure's order.", "The formation energy is relative to ω-Zr (lower in r²SCAN than its usual form), ferromagnetic bcc Fe and fcc Pb.", "Our list of phases has no other structure of this formula, so none was compared.", "r²SCAN puts the magnetic metals Cr, Fe and Co too low in energy beside many of their compounds, so one that has been made can seem unstable, most of all where that element is among its competing phases. In our tests, the formation energies of CoSb, Co₂P, Zr₂Co, HfCo₂, FeGe, FeSi and Cr₃Si lay about 0.1 to 0.2 eV per atom above measured ones, but those of Pt's alloys with Cr or Fe (CrPt₃, FePt, FePt₃ and Fe₃Pt) lay about as far below.", "r²SCAN can give a metal moments that are too large, or that the real one lacks, and can choose the wrong order."], "values": {"formation_energy_eV_per_atom": -0.341, "energy_above_hull_meV_per_atom": 9, "cohesive_energy_eV_per_atom": 4.96, "band_gap_eV": 0.0, "states_at_fermi_level_per_eV_per_atom": 0.62, "unenhanced_sommerfeld_coefficient_mJ_per_K2_per_mol_of_atoms": 1.47, "density_g_per_cm3": 9.52, "volume_Å3_per_atom": 21.96, "magnetic_order": "ferromagnetic", "kind_of_order_is_decided_in_this_method": true, "net_moment_μB_per_formula_unit": 1.05, "formation_energy_with_spin_orbit_eV_per_atom": -0.351, "band_gap_with_spin_orbit_eV": 0.0, "states_at_fermi_level_with_spin_orbit_per_eV_per_atom": 0.64, "dimensions_of_bonding": 3, "is_polar": false, "nearest_neighbours_Å": {"Zr–Fe": 2.67, "Zr–Zr": 2.96, "Zr–Pb": 3.0}, "neighbours": {"Zr1": "8 Zr (2 at 2.96 and 6 at 3.65 Å) and 6 Pb at 3.09 Å", "Zr2": "2 Fe at 2.67 Å (67° apart), 5 Pb (2 at 3.00, 1 at 3.14 and 2 at 3.19 Å) and 8 Zr (4 at 3.65 and 4 at 3.70 Å)", "Fe": "6 Zr at 2.67 Å and 2 Fe at 2.96 Å", "Pb": "9 Zr at 3.00 to 3.19 Å and 2 Pb at 3.54 Å"}, "shortest_distances_of_other_pairs_Å": {"Fe–Pb": 3.72}, "lowest_mixture_of_other_formulas": [{"formula": "Zr20Pb13", "space_group": "P2/m", "share_of_atoms": 0.733, "formation_energy_eV_per_atom": -0.379, "structure_is_by_analogy": true}, {"formula": "ZrFe2", "space_group": "Fd-3m", "share_of_atoms": 0.167, "formation_energy_eV_per_atom": -0.199, "structure_is_from": "the Materials Project"}, {"formula": "Zr5Pb4", "space_group": "P6_3/mcm", "share_of_atoms": 0.1, "formation_energy_eV_per_atom": -0.385, "structure_is_by_analogy": true}], "energy_above_that_mixture_meV_per_atom": 9}, "structure": {"cell": {"a": 8.783, "c": 5.917}, "sites": [["Zr", "4d", "1/3", "2/3", 0], ["Zr", "6g", 0.2528, 0, 0.25], ["Fe", "2b", 0, 0, 0], ["Pb", "6g", 0.6108, 0, 0.25]], "relaxed_in": "r²SCAN", "before_relaxation": {"source": "a calculated one from the Open Quantum Materials Database", "space_group": "P6_3/mcm", "cell": {"a": 8.835, "c": 5.896}, "sites": [["Zr", "4d", "1/3", "2/3", 0], ["Zr", "6g", 0.2375, 0, 0.25], ["Fe", "2b", 0, 0, 0], ["Pb", "6g", 0.601, 0, 0.25]]}}, "notes_on_the_results": {"notes": ["The relaxed crystal is itself among the listed phases, one from OQMD."]}, "run_times": {"relaxation_and_ground_state": ["r²SCAN single point, 2 runs (18 atoms): 17 s (175 k-points, light settings) and 29 s (36 k-points, spin-polarised) on 4 vCPUs (AMD EPYC).", "r²SCAN single point, 15 runs: from 14 s (18 atoms, 175 k-points, spin-polarised, light settings) to 2.1 min (36 atoms, 144 k-points, spin-polarised, light settings) on 16 vCPUs (AMD EPYC), summing to 10 min.", "r²SCAN relaxation, 2 runs (18 atoms, 175 k-points, 6 steps): 14 s and 32 s (spin-polarised) on 16 vCPUs (AMD EPYC).", "r²SCAN single point, 3 runs (18 atoms, spin-polarised, light settings): from 27 s (175 k-points) to 39 s (252 k-points) on 16 vCPUs (AMD EPYC), summing to 1.7 min.", "r²SCAN single point with band energies (18 atoms, 324 k-points, bands at 78 k-points, spin-polarised): 50 s on 16 vCPUs (AMD EPYC).", "r²SCAN single point with density of states (18 atoms, 80 k-points, 640-point k-mesh for the density of states, spin-polarised): 24 s on 16 vCPUs (AMD EPYC).", "r²SCAN+SOC single point with density of states (18 atoms, 80 k-points, 640-point k-mesh for the density of states): 70 s on 16 vCPUs (AMD EPYC).", "Together these used 4.1 vCPU-hours."]}}